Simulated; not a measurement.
{"formula": "Rb2RuF6", "space_group": "P-3m1", "property": "magnetic ordering temperature, exchange couplings and magnons", "method": {"name": "r²SCAN fit to collinear orders' energies, with a classical Monte Carlo", "program": "The DFT code and UppASD 6.0.2", "known_error": "On insulators in our tests, it came within a quarter of the measured ordering temperature for 8 of 17, and was mostly too high."}, "notes": ["These values belong to the calculated collinear order, which may well not be the real one, and another order would have others.", "The couplings are from the energies of collinear orders, with the relaxed crystal held. 12 runs were made, in cells of up to 36 atoms. The k-meshes have 32 to 75 points. The order's distortion, which is averaged out of the structure, is left out of these runs too. It lowers the calculated order, so the model can understate that order's stability and its ordering temperature.", "The Curie–Weiss temperature is much rougher than an ordering temperature, and can have the wrong sign where couplings compete.", "With the same couplings, quantum spins S would have mean-field and Curie–Weiss temperatures (S + 1)/S times as large as these classical ones.", "The remaining notes are on the crystal's structure and ground state.", "r²SCAN can choose the wrong magnetic order, or give one to a crystal that really has none."], "caution": "Some of these results are doubtful; see the notes after them.", "values": {"neel_temperature_K": null}, "structure": {"cell": {"a": 5.929, "c": 4.787}, "sites": [["Rb", "2d", "1/3", "2/3", 0.2916], ["Ru", "1a", 0, 0, 0], ["F", "6i", 0.1561, 0.8439, 0.7757]], "relaxed_in": "r²SCAN", "starting_structure": "a calculated one, made by putting other elements into a structure from the Materials Project or the Crystallography Open Database and relaxing it with the learned potential PET-OMat"}, "ground_state": {"method": "r²SCAN", "program": "dft", "energy_above_hull_meV_per_atom": 0, "magnetic_order": "antiferromagnetic", "kind_of_order_is_decided_in_this_method": false}, "notes_on_the_results": {"notes": ["Those differ slightly, which adds to the error of any difference between the runs, and can by itself fail a check.", "The fit is too poor for any of the figures below to be given as a value. Such a misfit comes from couplings of more than two spins, from orbitals that are filled differently in different orders, or from longer couplings than could be fitted.", "They are fitted to E = −Σ J e·e over pairs of unit vectors, so a positive J favours parallel spins. There are 3 couplings, out to 7.6 Å, which take in those of longer bonds. Of the couplings, 2 are too small to tell from none, and taken as none. The fit misses the energies by 3.0 meV per spin, where those energies span 9.0 meV per spin. The spins are Ru 2.0 μB, by the orders' net moments.", "The chief couplings in meV, each with the first atom's number of such neighbours and how their spins lie: Ru–Ru +0.18 (12 at 7.62 Å, half opposed).", "All of one atom's couplings add up to: Ru 0.00 meV. In such a sum each counts as positive where it favours this order. In the model, parallel spins lie 1.1 meV per spin below this order, with the structure held.", "Cooled in UppASD, the model ends in another collinear order, 1.1 meV per spin below this order. In that state the Ru–Ru pairs at 7.62 Å that are opposed in this order have a mean cosine of +1.00. The gain is under twice what the fit misses its own energies by, so it doesn't show which state is really lower.", "In a classical Monte Carlo (UppASD) the cooled state orders at 7.3 K, against 8.6 K in mean field. That state isn't the collinear order that was calculated. The Curie–Weiss temperature is +8.6 K for these classical spins.", "The remaining notes are on the crystal's structure and ground state.", "The magnetic order is undecided, since the lowest states are too close to rank with confidence.", "The gap depends on the order: in r²SCAN and on the same k-points, another state, with a net moment of 2.0 μB per formula unit, has a gap that is 0.10 eV narrower.", "In its magnetic order, a distortion strains the crystal by up to 1.2% and shifts atoms by up to 0.04 Å, which is averaged out in the structure that is given.", "Without a U, the gap in r²SCAN of a compound with moments on an open d shell can be several times too narrow.", "The ground state leaves out spin–orbit coupling, which is strong on Ru, and can change or remove the moments, and with them the order and any gap."]}, "run_times": {"this_property": ["r²SCAN single point, 10 runs (spin-polarised): from 12 s (18 atoms, 64 k-points) to 57 s (36 atoms, 32 k-points) on 16 vCPUs, summing to 4.4 min.", "r²SCAN single point, 2 runs (18 atoms, 75 k-points, spin-polarised): 37 to 41 s each on 4 vCPUs (Intel Xeon).", "UppASD, classical Heisenberg Monte Carlo temperature scan with the model's ground state (4 spins and 24 couplings per cell, supercells of some thousands of spins): 25 s on 16 vCPUs (AMD EPYC).", "Together these used 82 vCPU-minutes."]}}